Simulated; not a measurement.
{"series": "Al(C2H5)3* → Al(C2H5)2* + C2H5* on Al₃Ti(110)", "what_changes": "the layer that covers the face", "about": "These values are gathered from the members' own records, and the series may have further members that aren't given here. A pair of members is compared in the methods that have both. The methods disagree on it if two put it in opposite orders, each by more than any stated margin, and it's otherwise too close to tell if one is within that margin. Signs are counted likewise. A percentage is null where the mean size is within the margin. Agreement between methods doesn't show that they're right.", "quantities": [{"quantity": "the top above the free molecule, in eV", "methods_and_checks": ["Plane-wave PAW DFT. rev-vdW-DF2 made the structures and vibrations, from starts that learned potentials proposed, and r²SCAN+rVV10, optB88-vdW and RPBE are single points on those structures. optB88-vdW is close kin to rev-vdW-DF2, so their agreement shows little. RPBE has no dispersion, so it binds large fragments too weakly, to the slab and to each other. A star marks what is adsorbed. Energies are electronic, with no zero-point energy unless they say so. PET-MAD ran with D3 dispersion. A covered cell keeps its whole layer, and no barrier to getting through that is counted. Against 15 barriers of small molecules on Ru, Rh, Ir and NiAl, derived from measurements (three are those of functionals that match molecular beams, one of them RPBE), the mean absolute error was 0.41 eV (46% of the mean size) in rev-vdW-DF2, 0.50 (55%) in r²SCAN+rVV10, 0.35 (39%) in optB88-vdW and 0.16 (18%) in RPBE. On average rev-vdW-DF2 put the 7 from the gas 0.56 eV (77%) too low, the 5 splittings on the surface 0.29 eV (31%) too low and the 3 recombinations 0.28 eV (22%) too high. In rev-vdW-DF2, 29 differences between them of over 0.2 eV (0.87 on average) were 58% off, and 86% had the right sign. So rev-vdW-DF2 missed our pass mark (0.2 eV and 25%, with differences under 50% off and 85% right in sign). RPBE met it. Trends between faces are barely tested. No measured case had a halogen, a precursor or a large ligand, or was on Mo or a silicide. That check is of clean faces. Among spectators only two values were checked, water's binding among O on Ru and CO's barrier to burning among O on Rh (with 0.44 of a layer, against the measured 0.5), and the mean absolute error was 0.18 eV (20% of the mean size) in rev-vdW-DF2, 0.33 (37%) in r²SCAN+rVV10, 0.18 (21%) in optB88-vdW and 0.27 (30%) in RPBE. These are too few for a pass."], "members": [{"member": "CH3CH(CH3)O*, 4 in the cell, or 2.9 a nm²", "note": "Its own record lists doubts. ", "rev-vdW-DF2": -0.76, "r²SCAN+rVV10": -0.92, "optB88-vdW": -0.89, "RPBE": 1.51}, {"member": "N(CH3)2*, 4 in the cell, or 2.9 a nm²", "note": "Its own record lists doubts.", "rev-vdW-DF2": -0.39, "r²SCAN+rVV10": -0.56, "optB88-vdW": -0.47, "RPBE": 1.7}, {"member": "C2H5*, 7 in the cell, or 5.0 a nm²", "note": "Its own record lists doubts. ", "rev-vdW-DF2": 0.67, "r²SCAN+rVV10": 0.31, "optB88-vdW": 0.7, "RPBE": 3.69}, {"member": "I*, 9 in the cell, or 6.4 a nm²", "note": "Its own record lists doubts. ", "rev-vdW-DF2": 1.14, "r²SCAN+rVV10": 1.21, "optB88-vdW": 1.21, "RPBE": 3.7}, {"member": "Br*, 10 in the cell, or 7.1 a nm²", "note": "On the lowest proposed path DFT couldn't converge this step's saddle, so the barrier is only an estimate, which may be too high or too low. Its own record lists doubts. ", "r²SCAN+rVV10": 0.59, "optB88-vdW": 0.55, "RPBE": 2.6}, {"member": "Cl*, 14 in the cell, or 10.0 a nm²", "note": "In DFT a rough band between a minimum of the reactants and one of the products showed no saddle above both, so the top is the highest minimum on it. Its own record lists doubts. ", "rev-vdW-DF2": -0.11, "r²SCAN+rVV10": -0.41, "optB88-vdW": -0.4, "RPBE": 0.91}, {"member": "Al*, 24 in the cell, or 17.1 a nm²", "note": "Its own record lists doubts.", "rev-vdW-DF2": -0.78, "r²SCAN+rVV10": -0.62, "optB88-vdW": -0.96, "RPBE": 0.33}, {"member": "Ti*, 25 in the cell, or 17.9 a nm²", "note": "On the lowest proposed path DFT found no saddle, and its products relaxed straight back to the reactants. The path may rise further, so the barrier is a lower bound for it. Its own record lists doubts.", "rev-vdW-DF2": -3.66, "r²SCAN+rVV10": -4.05, "optB88-vdW": -3.54, "RPBE": -1.78}]}]}